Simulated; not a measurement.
{"material": "amorphous Sm₀.₇Sr₀.₃O₁.₃₅ on 4H-SiC", "family": "amorphous insulators on GaN and silicon carbide", "design": {"channel": "4H-SiC", "host": "Sm", "guest": "Sr", "share": 0.3, "nitrogen": 0}, "what": "one cell of amorphous Sm₀.₇Sr₀.₃O₁.₃₅", "formula": "Sm28Sr12O54", "method": "Quenched from the melt with the learned potential PET-MAD, which also gave the vibrations, and relaxed with its cell in r²SCAN (our DFT code). The gap with vibrations is from one snapshot, so its difference from the gap at rest is noisy. A gap is at Γ. It passes over one filled level for every 20 anions, and up to as many empty ones that are spread over fewer than ten atoms. The optical permittivity is from r²SCAN in VASP.", "check_against_measurements": {"summary": "Barriers for holes were compared with 18 photoemission values from three groups, mostly of simple oxides on GaN. A change of insulator within one group's values was 0.63 eV off, against 1.03 eV for predicting no change, but among the metal oxides alone it was hardly better than predicting no change. Barriers for electrons failed the same check (1.6 eV off, no better than no change), and oxynitrides, the interface's own dipole and the other properties are unchecked.", "properties": {"barrier for holes": {"bar": "missed, with an error in a change of 0.63 eV, where 0.5 was allowed and predicting no change gives 1.03", "least_change_taken_as_resolved": "0.65 eV"}}, "failed": {"barrier for electrons": "an error in a change of 1.63 eV, against a bar of 0.50 and 1.60 for predicting no change"}}, "known_limit": "Against 12 measured cases on GaN and SiC, ten of this method's conduction edges were within about 0.8 eV, as often high as low. MgO's was about 3 eV too low, and that of an oxide of Al and Ti 1.5 eV too high. So a change in the barrier for electrons between insulators was no better than predicting none. Where our DFT code holds a lanthanide's 4f shell in the core, it uses pslibrary's PAW files with an added f projector. That projector was set by agreement with VASP, so a repeat in VASP isn't wholly independent.", "caveats": ["The learned potential treated Sm as Y. DFT has Sm with its 4f shell in the core, so the edges leave out any 4f levels.", "By our own rule, a cell is partly crystallised if its cations' strongest Bragg peak is over half a perfect crystal's. Glassy ones have 0.15 to 0.4 of it, and some lie between.", "The hybrid's gaps of these glasses can miss those of real films by about 2 eV either way. Silica's is 9.9 eV against a measured 8.9 (Afanas'ev and Stesmans, 2000), and MgO's barriers on GaN are 2.3 eV for holes and 0.1 for electrons, against a measured 1.2 and 2.8 (Supardan and colleagues, 2019)."], "quench_ps": 13.8, "partly_crystallised": true, "density_g_cm3": 5.95, "optical_permittivity_zz": 3.608, "gap_ev": {"r2scan": 3.204, "hse06": 4.163, "dielectric_dependent_pbe0": 5.119, "dielectric_dependent_pbe0_with_vibrations": 4.842}, "cations": {"Sm": {"anions_around": 5.714, "median_bond_angstrom": 2.338}, "Sr": {"anions_around": 5.25, "median_bond_angstrom": 2.501}}, "largest_force_left_ev_angstrom": 0.012, "structure_from_learned_potential": {"lattice_angstrom": [[11.698, 0.0, 0.0], [0.0, 11.698, 0.0], [0.0, 0.0, 11.698]], "sites_fractional": [["O", 0.5012, 0.8721, 0.0567], ["Sm", 0.6482, 0.7437, 0.0294], ["Sr", 0.1108, 0.3337, 0.5147], ["Sr", 0.1069, 0.8227, 0.1916], ["Sm", 0.0687, 0.634, 0.6851], ["Sr", 0.1487, 0.566, 0.998], ["O", 0.4199, 0.9499, 0.3413], ["O", 0.6131, 0.8788, 0.6077], ["Sm", 0.3962, 0.8129, 0.2015], ["O", 0.964, 0.2167, 0.4186], ["Sm", 0.8529, 0.5367, 0.095], ["Sm", 0.8225, 0.8271, 0.2535], ["Sm", 0.5426, 0.8461, 0.4376], ["O", 0.4056, 0.7344, 0.539], ["O", 0.3477, 0.2789, 0.118], ["Sm", 0.706, 0.0072, 0.9437], ["O", 0.6967, 0.6268, 0.6593], ["Sm", 0.8493, 0.3392, 0.3156], ["Sr", 0.8391, 0.1776, 0.5691], ["O", 0.3489, 0.2379, 0.8561], ["O", 0.9934, 0.6792, 0.0976], ["O", 0.6974, 0.4907, 0.4097], ["O", 0.4971, 0.7074, 0.3163], ["Sr", 0.452, 0.4192, 0.0044], ["Sm", 0.0699, 0.1004, 0.3282], ["O", 0.9711, 0.4563, 0.2128], ["Sr", 0.4408, 0.084, 0.0092], ["Sm", 0.0083, 0.8453, 0.4986], ["Sm", 0.6052, 0.5567, 0.2543], ["O", 0.1499, 0.7154, 0.5408], ["O", 0.1302, 0.9309, 0.7175], ["Sr", 0.2849, 0.3996, 0.7478], ["O", 0.2818, 0.2283, 0.6007], ["Sm", 0.7675, 0.8018, 0.6719], ["Sm", 0.1863, 0.8743, 0.8937], ["O", 0.7113, 0.2449, 0.4282], ["Sm", 0.2339, 0.1132, 0.7344], ["O", 0.6308, 0.1207, 0.0733], ["O", 0.1573, 0.9658, 0.453], ["Sm", 0.3284, 0.3312, 0.295], ["O", 0.2173, 0.2034, 0.3646], ["O", 0.4598, 0.2224, 0.3844], ["O", 0.9601, 0.9622, 0.2487], ["O", 0.0992, 0.4591, 0.6868], ["Sr", 0.4983, 0.6157, 0.6819], ["Sm", 0.8146, 0.525, 0.5515], ["O", 0.8462, 0.1273, 0.9228], ["O", 0.8368, 0.1973, 0.186], ["O", 0.3332, 0.8083, 0.7819], ["O", 0.2462, 0.0478, 0.9206], ["O", 0.9567, 0.4685, 0.4458], ["Sm", 0.4053, 0.712, 0.9376], ["O", 0.511, 0.6168, 0.0766], ["Sm", 0.2639, 0.8502, 0.5976], ["Sm", 0.9625, 0.0081, 0.7766], ["O", 0.7888, 0.8851, 0.0701], ["O", 0.6928, 0.9103, 0.3486], ["O", 0.1443, 0.3726, 0.9348], ["O", 0.7361, 0.6717, 0.1859], ["O", 0.7121, 0.4174, 0.1696], ["O", 0.0191, 0.9375, 0.9586], ["O", 0.8139, 0.8872, 0.8285], ["O", 0.2651, 0.7828, 0.0445], ["Sm", 0.3408, 0.6136, 0.4019], ["Sm", 0.2075, 0.222, 0.0098], ["O", 0.5597, 0.0488, 0.8359], ["Sm", 0.5661, 0.3613, 0.4649], ["Sm", 0.3373, 0.1008, 0.4597], ["Sm", 0.9364, 0.0649, 0.0895], ["O", 0.3707, 0.0047, 0.6279], ["Sm", 0.0538, 0.5683, 0.3308], ["O", 0.2482, 0.7046, 0.2767], ["O", 0.0731, 0.7052, 0.8575], ["O", 0.7848, 0.647, 0.9453], ["Sm", 0.9191, 0.7752, 0.9512], ["O", 0.3522, 0.5502, 0.8739], ["O", 0.8905, 0.9532, 0.6054], ["Sr", 0.977, 0.3365, 0.8139], ["O", 0.607, 0.3397, 0.9101], ["O", 0.0471, 0.1651, 0.724], ["O", 0.9675, 0.7428, 0.3492], ["Sr", 0.6423, 0.106, 0.2837], ["O", 0.0965, 0.1364, 0.1387], ["Sm", 0.4955, 0.9076, 0.7433], ["O", 0.8175, 0.3777, 0.6669], ["O", 0.5, 0.4123, 0.633], ["Sm", 0.7389, 0.2779, 0.0368], ["O", 0.9153, 0.6986, 0.6052], ["O", 0.4571, 0.4665, 0.341], ["Sr", 0.526, 0.2398, 0.7538], ["O", 0.5644, 0.7569, 0.8457], ["O", 0.8528, 0.4085, 0.9602], ["Sr", 0.7207, 0.4886, 0.8219], ["O", 0.2142, 0.4703, 0.3772]]}, "structure_after_r2scan": {"lattice_angstrom": [[12.018, -0.149, 0.665], [-0.149, 11.779, -0.632], [0.665, -0.632, 12.149]], "sites_fractional": [["O", 0.5316, 0.8689, 0.0549], ["Sm", 0.6508, 0.7354, 0.1001], ["Sr", 0.1086, 0.3351, 0.5117], ["Sr", 0.1138, 0.8196, 0.2134], ["Sm", 0.0617, 0.6215, 0.6612], ["Sr", 0.1687, 0.6045, 0.9678], ["O", 0.4216, 0.9383, 0.3252], ["O", 0.6392, 0.8682, 0.5813], ["Sm", 0.3925, 0.7944, 0.1903], ["O", 0.9378, 0.2326, 0.4228], ["Sm", 0.8711, 0.5323, 0.1125], ["Sm", 0.8386, 0.8297, 0.2718], ["Sm", 0.5324, 0.8517, 0.4302], ["O", 0.4254, 0.7095, 0.5347], ["O", 0.3272, 0.297, 0.094], ["Sm", 0.6735, 0.9709, 0.944], ["O", 0.7152, 0.598, 0.69], ["Sm", 0.8187, 0.3177, 0.3115], ["Sr", 0.8034, 0.1439, 0.5494], ["O", 0.3699, 0.2456, 0.8208], ["O", 0.9988, 0.6856, 0.0895], ["O", 0.6875, 0.4614, 0.4296], ["O", 0.5026, 0.7024, 0.2956], ["Sr", 0.421, 0.4474, 0.987], ["Sm", 0.0539, 0.1152, 0.3111], ["O", 0.9422, 0.4658, 0.2592], ["Sr", 0.4434, 0.1514, 0.9754], ["Sm", 0.0317, 0.8687, 0.5204], ["Sm", 0.6191, 0.5396, 0.2941], ["O", 0.1715, 0.7011, 0.5254], ["O", 0.1411, 0.9371, 0.7058], ["Sr", 0.2986, 0.3982, 0.7351], ["O", 0.2571, 0.2132, 0.5892], ["Sm", 0.7622, 0.7896, 0.6827], ["Sm", 0.1936, 0.8903, 0.9037], ["O", 0.6821, 0.2191, 0.4284], ["Sm", 0.2541, 0.1137, 0.7333], ["O", 0.6021, 0.1181, 0.065], ["O", 0.1455, 0.9743, 0.3957], ["Sm", 0.3247, 0.3232, 0.2779], ["O", 0.2062, 0.2056, 0.3553], ["O", 0.4399, 0.2027, 0.3508], ["O", 0.9672, 0.9608, 0.2283], ["O", 0.1144, 0.4486, 0.6903], ["Sr", 0.5141, 0.6031, 0.6667], ["Sm", 0.7964, 0.4658, 0.5706], ["O", 0.8297, 0.1101, 0.9342], ["O", 0.7912, 0.1815, 0.1836], ["O", 0.3533, 0.832, 0.7847], ["O", 0.2665, 0.0622, 0.9253], ["O", 0.976, 0.5041, 0.5189], ["Sm", 0.4408, 0.7456, 0.9221], ["O", 0.4889, 0.6369, 0.059], ["Sm", 0.2843, 0.8231, 0.6226], ["Sm", 0.9598, 0.0189, 0.7948], ["O", 0.7897, 0.8815, 0.0837], ["O", 0.6823, 0.9138, 0.3318], ["O", 0.1612, 0.4039, 0.9373], ["O", 0.7511, 0.6609, 0.2238], ["O", 0.7157, 0.411, 0.1812], ["O", 0.0169, 0.9421, 0.9498], ["O", 0.8257, 0.8753, 0.8344], ["O", 0.2718, 0.7967, 0.0359], ["Sm", 0.331, 0.6114, 0.3957], ["Sm", 0.1765, 0.2325, 0.9998], ["O", 0.5852, 0.0706, 0.8178], ["Sm", 0.5343, 0.3305, 0.4605], ["Sm", 0.3086, 0.0806, 0.4332], ["Sm", 0.9119, 0.0545, 0.0873], ["O", 0.3867, 0.9794, 0.5838], ["Sm", 0.0494, 0.5746, 0.3629], ["O", 0.2464, 0.6895, 0.2684], ["O", 0.0831, 0.7078, 0.839], ["O", 0.7761, 0.6411, 0.9818], ["Sm", 0.918, 0.7712, 0.9493], ["O", 0.3863, 0.5724, 0.8412], ["O", 0.9093, 0.9932, 0.6146], ["Sr", 0.0047, 0.3483, 0.8273], ["O", 0.5921, 0.3458, 0.9332], ["O", 0.0885, 0.1701, 0.8263], ["O", 0.9776, 0.7597, 0.3664], ["Sr", 0.6053, 0.0803, 0.2572], ["O", 0.0577, 0.1702, 0.137], ["Sm", 0.5135, 0.9343, 0.7146], ["O", 0.777, 0.3297, 0.682], ["O", 0.4959, 0.3999, 0.635], ["Sm", 0.7246, 0.2645, 0.0328], ["O", 0.934, 0.7379, 0.6204], ["O", 0.452, 0.4559, 0.3531], ["Sr", 0.5715, 0.2624, 0.7499], ["O", 0.5901, 0.811, 0.8124], ["O", 0.8548, 0.403, 0.9637], ["Sr", 0.724, 0.4861, 0.8588], ["O", 0.2059, 0.4635, 0.3758]]}, "run_times": ["r²SCAN and HSE06 on the channel's crystal in our DFT code (8 atoms): 8 s on 16 vCPUs (Intel Xeon).", "melt, quench and vibrations of the glass with PET-MAD, 6 runs (94 atoms): 1,532 to 1,611 s each on 4 vCPUs (AMD EPYC).", "r²SCAN relaxation of the glass in our DFT code, 6 runs (94 atoms): 260 to 759 s each on 16 vCPUs (Intel Xeon).", "levels of the glass in our DFT code, once with HSE06 and twice with dielectric-dependent PBE0, 6 runs (94 atoms): 400 to 772 s each on 16 vCPUs (Intel Xeon).", "melt and quench of the insulator on the channel with PET-MAD, 10 runs (267 atoms): 1,070 to 1,434 s each on 16 vCPUs (AMD EPYC).", "r²SCAN relaxation of the stack in our DFT code, 10 runs (363 atoms): 288 to 901 s each on 16 vCPUs (Intel Xeon)."]}